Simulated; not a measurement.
{"formula": "CaCrB3O7", "space_group": "Cmme", "property": "refractive index and optical absorption", "method": {"name": "r²SCAN+U by independent particles, moved to HSE06's gap, without excitons, local fields, phonons or spin–orbit coupling", "program": "dft", "known_error": "We have no test on magnets, and in our tests on 54 other crystals with direct gaps over 1.2 eV, it missed the refractive index measured below the gap by 3% on average."}, "notes": ["In a magnet one shift for all transitions is crude, and those within an ion's own shell, which colour many such crystals, are missing.", "The onsets share the error of HSE06's gap. In our tests on 44 magnetic insulators of 3d metals, HSE06 missed the measured gap, mostly an edge of absorption, by 0.7 eV on average, and was usually too wide.", "Coordinates of k are in the reciprocal axes of the conventional cell.", "The remaining notes are on the crystal's structure and ground state.", "In our tests on oxides, the gap in r²SCAN with a U missed measured ones by 0.5 eV on average, and was about as often too wide as too narrow.", "r²SCAN+U can choose the wrong magnetic order, or give one to a crystal that really has none."], "caution": "Some of these results are doubtful; see the notes after them.", "values": {"refractive_index_at_long_wavelengths": 1.81, "electronic_permittivity": 3.27, "refractive_index_at_589_nm": 1.83, "refractive_index_at_589_nm_by_polarisation": {"along a": 1.77, "along b": 1.83, "along c": 1.88}, "birefringence_at_long_wavelengths": 0.099, "birefringence_at_589_nm": 0.108, "abbe_number": 55, "onset_of_direct_absorption_at_1_per_μm_eV": 5.02, "onset_above_band_gap_eV": 0.45, "onset_of_direct_absorption_at_10_per_μm_eV": 6.36, "direct_absorption_at_589_nm_per_μm": 0, "efficiency_of_an_ideal_solar_cell_0.5_μm_thick_by_direct_absorption_percent": 0.0}, "structure": {"cell": {"a": 7.925, "b": 11.839, "c": 4.483}, "sites": [["Ca", "4e", 0.25, 0.25, 0], ["Cr", "4c", 0, 0, 0], ["B", "4b", 0.25, 0, 0.5], ["B", "8m", 0, 0.1386, 0.4568], ["O", "4g", 0, 0.25, 0.3229], ["O", "8m", 0, 0.1373, 0.7671], ["O", "16o", 0.1476, 0.0742, 0.3075]], "relaxed_in": "r²SCAN+U (U = 1 eV on Cr)", "starting_structure": "a guess, made by putting other elements into another crystal's structure, and relaxing or resizing it with learned potentials"}, "ground_state": {"method": "r²SCAN+U", "program": "dft", "energy_above_hull_meV_per_atom": 0, "magnetic_order": "ferromagnetic", "kind_of_order_is_decided_in_this_method": false}, "notes_on_the_results": {"notes": ["Every transition is moved up by 1.55 eV, which makes the least direct gap 4.59 eV, as in HSE06. The band gap in HSE06 is 4.56 eV, and without phonons nothing is absorbed between the two.", "The transition across r²SCAN+U's least direct gap, at the zone-boundary point k = (0, 1, 0), is forbidden or nearly so: its Kane energy 2|p|²/m is under 0.01 eV. The first transition at that point whose mean Kane energy is 1 eV or more lies 2.29 eV higher.", "Direct absorption that is under 1 per μm, but can still matter in a thick piece, begins at the least direct gap of 4.59 eV.", "Some polarisation reaches 1 per μm at 4.94 eV, but from 5.50 to 5.80 eV none does, and only at 5.94 eV do they all. By axis, it is first reached at 5.10 eV along a, 5.94 eV along b and 4.94 eV along c. In between, the strongest absorption falls back to 0.27 per μm, at 5.67 eV.", "Up to 12 eV, the mean ε₂, smoothed by 0.1 eV, has peaks of 0.20 at 5.2 eV, 2.9 at 7.4 eV, 2.7 at 8.4 eV and 2.8 at 10.6 eV.", "A weaker band lies below the main absorption, and the onset at 1 per μm may be either's.", "The remaining notes are on the crystal's structure and ground state.", "The magnetic order is undecided, since the lowest states are too close to rank with confidence.", "The gap depends on the order: in r²SCAN+U and on the same k-points, another state, with opposed spins and no net moment, has a gap that is 0.41 eV wider."]}, "run_times": {"this_property": ["HSE06 single point with band energies (24 atoms, 45 k-points, bands at 7 k-points, spin-polarised): 47 s on 16 vCPUs (AMD EPYC).", "r²SCAN+U single point with independent-particle optics, 2 runs (24 atoms, 250 k-points, spin-polarised): 39 s (1 k-point for the optics, 53 empty bands) and 13 min (75 empty bands, k·p interpolation between the k-points) on 16 vCPUs (AMD EPYC).", "Together these used 4.0 vCPU-hours."]}}